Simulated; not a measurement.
{"formula": "CaAu2Al", "space_group": "R-3m", "property": "electric field gradients and quadrupole couplings", "method": {"name": "r²SCAN", "program": "dft", "known_error": "These runs use's own PAW data, which differ from the ground state's."}, "notes": ["The gradients are for atoms at rest. Vzz is the tensor's principal value of largest size. A coupling is the size of eQVzz/h, for the isotope's tabulated quadrupole moment Q (Stone, IAEA, INDC(NDS)-0833, 2021).", "Spin–orbit coupling is left out, which can move the gradients at and beside Au. In our tests it moved some heavy elements' by next to nothing, and Bi's in Bi₂Se₃ by over half."], "caution": "Some of these results are doubtful; see the notes after them.", "values": {"sites": {"Ca": {"Vzz_1e21_V_per_m2": -1.89, "asymmetry": 0.0, "isotope": "43Ca", "quadrupole_coupling_size_MHz": 1.86, "highest_NQR_line_MHz": 0.399}, "Au": {"Vzz_1e21_V_per_m2": 22.7, "asymmetry": 0.0, "Vzz_axis": "along c", "isotope": "197Au", "quadrupole_coupling_size_MHz": 301, "highest_NQR_line_MHz": 150}, "Al": {"Vzz_1e21_V_per_m2": 3.53, "asymmetry": 0.0, "isotope": "27Al", "quadrupole_coupling_size_MHz": 12.5, "highest_NQR_line_MHz": 3.76}}}, "structure": {"cell": {"a": 4.452, "c": 15.149}, "sites": [["Ca", "3a", 0, 0, 0], ["Au", "6c", 0, 0, 0.2075], ["Al", "3b", 0, 0, 0.5]], "relaxed_in": "r²SCAN", "starting_structure": "a calculated one from the Alexandria database"}, "ground_state": {"method": "r²SCAN", "program": "dft", "energy_above_hull_meV_per_atom": 69, "magnetic_order": "none"}, "notes_on_the_results": {"notes": ["By Löwdin's projections in the DFT code, Au's d orbitals hold 9.65 electrons, and dxy + dx²−y² − (dxz + dyz)/2 − dz² is −0.06, with z along the axis of Vzz. These counts move charge from anions to cations, so they compare only between sites with like neighbours, and to about 0.03 electron. A positive imbalance makes Vzz more positive, but uneven p orbitals, which aren't counted, often outweigh it.", "The gradient at Au is less sure than the known error says. Those of linear gold(I) were 11 to 38% too small, and those of square-planar gold(III) up to 1.9 mm/s off, most of all where the measured one is near zero.", "At Ca and Al, a coarser mesh of k-points may change the gradient by up to a quarter, or by 0.04 × 10²¹ V/m² where it is small.", "The remaining notes are on the crystal's structure and ground state.", "The crystal lies 69 meV per atom above another structure of this formula, one from our own calculations in space group Pnma."]}, "run_times": {"this_property": ["r²SCAN single point with electric field gradients (4 atoms, 12,800 k-points): 58 s on 4 vCPUs (Intel Xeon).", "r²SCAN single point with electric field gradients on a coarser k-mesh as a check (4 atoms, 5,488 k-points): 34 s on 4 vCPUs (Intel Xeon).", "r²SCAN single point (4 atoms, 2,560 k-points): 30 s on 4 vCPUs (Intel Xeon).", "Together these used 8.1 vCPU-minutes."]}}